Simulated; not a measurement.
{"formula": "MgSn", "space_group": "C2/m", "property": "relaxed structure and formation energy", "method": {"name": "r²SCAN", "program": "dft", "known_error": "On alloys and other crystals with few anions or none in our tests, it missed measured formation enthalpies by 0.05 eV per atom and volumes by 1.5% on average. Its competing phases and elements may have used any of our builds. Put on one zero, their energies agreed within 0.13 meV per atom in nine of ten, but about one magnetic run in fifty ended in another state."}, "notes": ["A learned potential took the relaxation's first steps, and DFT finished it. No distortion of lower symmetry was looked for, except any that an order of spins or orbitals brings, so the crystal may be unstable against one.", "The values with spin–orbit coupling rest on a further run, with no atom moved. All the others leave it out.", "The hull is built from a list of measured and predicted phases of these elements, in the same method. Most of those were relaxed by a learned potential and then loosely by DFT, which in a few left the potential's cell as it was.", "The states at the Fermi level are averaged over about 0.1 eV.", "The formation energy is relative to hcp Mg and grey Sn.", "The relaxed crystal is itself among the listed phases, one from the Materials Project.", "r²SCAN puts grey tin, the reference for Sn, about 0.1 eV per atom too far below white tin, the metal (against the real difference in Mehl et al., arXiv:2010.07168). So a metal's formation energy can be about 0.1 eV too high for each Sn atom, as our fit to measured intermetallics also finds, with a wide scatter. That changes its energy above the hull only where elemental Sn is a competing phase."], "structure": {"cell": {"a": 11.508, "b": 3.405, "c": 5.093, "beta": 106.93}, "sites": [["Mg", "4i", 0.1294, 0, 0.2664], ["Sn", "4i", 0.388, 0, 0.2466]], "relaxed_in": "r²SCAN", "before_relaxation": {"source": "a calculated one from the Alexandria database", "space_group": "C2/m", "cell": {"a": 11.48, "b": 3.345, "c": 5.272, "beta": 107.18}, "sites": [["Mg", "4i", 0.1273, 0, 0.2818], ["Sn", "4i", 0.3828, 0, 0.2294]]}}, "values": {"formation_energy_eV_per_atom": -0.075, "energy_above_hull_meV_per_atom": 120, "cohesive_energy_eV_per_atom": 2.56, "band_gap_eV": 0.0, "states_at_fermi_level_per_eV_per_atom": 0.37, "unenhanced_sommerfeld_coefficient_mJ_per_K2_per_mol_of_atoms": 0.86, "density_g_per_cm3": 4.97, "volume_Å3_per_atom": 23.87, "magnetic_order": "none", "formation_energy_with_spin_orbit_eV_per_atom": -0.075, "band_gap_with_spin_orbit_eV": 0.0, "states_at_fermi_level_with_spin_orbit_per_eV_per_atom": 0.37, "dimensions_of_bonding": 3, "is_polar": false, "nearest_neighbours_Å": {"Mg–Sn": 3.01}, "neighbours": {"Mg": "7 Sn at 3.01 to 3.23 Å and 5 Mg (1 at 3.39, 2 at 3.41 and 2 at 3.52 Å)", "Sn": "7 Mg at 3.01 to 3.23 Å and 3 Sn (1 at 3.07 and 2 at 3.41 Å)"}, "lowest_mixture_of_other_formulas": [{"formula": "Mg2Sn", "space_group": "Fm-3m", "share_of_atoms": 0.75, "formation_energy_eV_per_atom": -0.26, "structure_is_from": "the Materials Project"}, {"formula": "Sn", "share_of_atoms": 0.25}], "energy_above_that_mixture_meV_per_atom": 120}, "notes_on_the_results": {"notes": ["Another structure of this formula, one from the Materials Project in space group R-3m, lies 16 meV per atom below the crystal. That structure has a formation energy of −0.091 eV per atom and 24.1 Å³ per atom, and is listed with 2 atoms in its primitive cell. On its own mesh of k-points, that structure's gap is zero in r²SCAN.", "No moments survive from a start with parallel spins."]}, "run_times": {"relaxation_and_ground_state": ["The learned potential PET-MAD, first guess at the structure, which DFT may not use (4 atoms): 14 s on 4 vCPUs (AMD EPYC).", "r²SCAN single point, 3 runs (4 atoms): from 4 s (360 k-points, light settings) to 9 s (120 k-points, spin-polarised) on 4 vCPUs (AMD EPYC), summing to 19 s.", "r²SCAN relaxation, 2 runs (4 atoms): 8 s (432 k-points, 8 steps) and 29 s (2,400 k-points, 10 steps) on 16 vCPUs (AMD EPYC).", "r²SCAN single point with band energies (4 atoms, 450 k-points, bands at 633 k-points): 6 s on 16 vCPUs (AMD EPYC).", "r²SCAN single point with density of states (4 atoms, 1,617 k-points): 12 s on 16 vCPUs (Intel Xeon).", "r²SCAN+SOC single point with density of states (4 atoms, 1,617 k-points): 23 s on 16 vCPUs (AMD EPYC).", "Together these used 23 vCPU-minutes."]}}